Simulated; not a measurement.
{"step": "SiH3N(CH3)2* → N(CH3)2* + SiH3*", "covered_by": "F*, 18 in the cell, or 14.5 a nm²", "face": "tetragonal MoSi₂(112)", "about": "Part of a network of reactions for the thermal atomic layer deposition of MoSi2 on itself. The slab was cut from the crystal at rev-vdW-DF2's lattice (a = 3.215, c = 7.867 Å), and is 8.3 Å thick, with its lowest 57% of atoms held and Si outermost. In rev-vdW-DF2 it had the lowest surface energy of 19 endings of 9 low-index faces that aren't polar, each in its smallest cell, at chemical potentials midway between those of the film's equilibria with its two neighbouring solids. In rev-vdW-DF2's tests of this slab with Cl, CO and an adatom, a finer k-mesh than the energies' moved an energy of adsorption by up to 0.02 eV (1.8%), a wider cell (where the site was the same) by 0.03 eV (2.3%), and more held layers by 0.09 eV (7.4%), where the percentages are of those energies' mean size. Its outer atoms shift off their symmetric places, in patterns that lie within 0.02 eV a cell of one another. The film is taken to be this form of the crystal, though it may grow in another, or be amorphous.", "method": "Plane-wave PAW DFT in our DFT code. rev-vdW-DF2 made the structures and vibrations, from starts that learned potentials proposed, and r²SCAN+rVV10, optB88-vdW and RPBE are single points on those structures. optB88-vdW is close kin to rev-vdW-DF2, so their agreement shows little. RPBE has no dispersion, so it binds large fragments too weakly, to the slab and to each other. A star marks what is adsorbed. Energies are electronic, with no zero-point energy unless they say so. PET-MAD ran with D3 dispersion. The slab is Mo24Si60, with its lowest 48 atoms held, in a cell of 1.24 nm² by 25 Å, with a dipole correction. Its k-mesh is 2×2 shifted for structures and 3×3 for energies, which are extrapolated from a Gaussian smearing of 0.2 eV. Each energy had a search for lower electronic states. rev-vdW-DF2's also tested for a magnet, and the other methods have spin only where it found one. In a bond or a structure the slab's atoms are marked (s) and the layer's (l), and z is from the slab's highest atom under the layer alone. Atoms count as bonded within 1.22 times the sum of their covalent radii plus 0.1 Å, and hollows of different stacking aren't told apart. Wavenumbers are with the slab held still, so by the reduced mass the stretch of a bond to one of its atoms is too low, by up to about half where that atom is much the lighter. The layer is held still too, so the stretch of a heavy atom's bond to one of its light atoms can be several times too low. The layer's copies are spectators, and whatever the equation names is added to them. Every structure has that same count, which stay whole on the slab but are arranged anew, and its energy is taken against the layer alone, as its own search arranged it, which needn't be the lowest way. What is added can squeeze the spectators into the rest of a small cell, which can cost more than on a wide face at this coverage. Only a metal atom that is added, bare or in a complex, may bond to spectators, and not if one of its ligands is their like. Any other bond to one counts as another species, and so as another step. Whether such a layer would form, or last at a process's temperature, isn't tested here. Each reactant and product is at its lowest found, in a cell of its own with the whole layer. But SiH3N(CH3)2* was sought by landing the free molecule, so a lower form may lie behind a barrier. A path may pass through such a form, and the values still count from the given one.", "the_layer_alone_in_rev-vdW-DF2": {"copies_by_their_bonds": {"F to 1 Si": 13, "F to 1 Mo and 1 Si": 3, "F to 2 Si": 2}, "it_rebuilds_the_face": "It moves atoms of the slab by up to about 1.5 Å."}, "search": "The learned potential PET-MAD began 18 scans and 40 guesses with the bonds half made, tried tops in 112 further arrangements of the spectators, and refined the lowest. DFT tried 1 of its lowest paths, and a lower one may exist. Moves between sites, of the spectators too, are taken to be faster than the step.", "known_errors": ["Against 15 barriers of small molecules on Ru, Rh, Ir and NiAl, derived from measurements (three are those of functionals that match molecular beams, one of them RPBE), the mean absolute error was 0.41 eV (46% of the mean size) in rev-vdW-DF2, 0.50 (55%) in r²SCAN+rVV10, 0.35 (39%) in optB88-vdW and 0.16 (18%) in RPBE. On average rev-vdW-DF2 put the 7 from the gas 0.56 eV (77%) too low, the 5 splittings on the surface 0.29 eV (31%) too low and the 3 recombinations 0.28 eV (22%) too high. In rev-vdW-DF2, 29 differences between them of over 0.2 eV (0.87 on average) were 58% off, and 86% had the right sign. So rev-vdW-DF2 missed our pass mark (0.2 eV and 25%, with differences under 50% off and 85% right in sign). RPBE met it. Trends between faces are barely tested. No measured case had a halogen, a precursor or a large ligand, or was on Mo or a silicide.", "That check is of clean faces. Among spectators only two values were checked, water's binding among O on Ru and CO's barrier to burning among O on Rh (with 0.44 of a layer, against the measured 0.5), and the mean absolute error was 0.18 eV (20% of the mean size) in rev-vdW-DF2, 0.33 (37%) in r²SCAN+rVV10, 0.18 (21%) in optB88-vdW and 0.27 (30%) in RPBE. These are too few for a pass.", "A lower arrangement may exist. A fragment that is no step's reactant has seldom had such a start.", "Of 161 random states and tops on covered faces, a search twice as long from another seed found one lower by over 0.1 eV for 29 (18%), by 1.12 eV at most, and only a higher one for 25. It found one for 1 of the 2 that had none.", "In 14 random cases with no spin in the narrower cells, VASP's r²SCAN+rVV10 gave the saddles' heights over their two ends within 0.008 eV of this program's on average (1.0% of their mean size), and 0.04 eV at worst."], "outcome": "The top is a saddle that was converged on DFT's forces, with a negative curvature along its mode. DFT relaxations from its two sides gave the structures before and after it. Those could stop at 0.05 eV/Å, so either may be a shelf and no true minimum.", "top_above_the_reactants_eV": {"covered": {"rev-vdW-DF2": 2.8, "r²SCAN+rVV10": 2.85, "optB88-vdW": 2.85, "RPBE": 3.79, "range": "0.99 eV, 32% of their mean size (0.05 eV without RPBE)"}, "clean": {"rev-vdW-DF2": 0.44, "r²SCAN+rVV10": 0.5, "optB88-vdW": 0.47, "RPBE": 0.41}}, "top_above_the_free_molecule_eV": {"covered": {"rev-vdW-DF2": 2.04, "r²SCAN+rVV10": 2.04, "optB88-vdW": 1.91, "RPBE": 4.07, "range": "2.16 eV, 86% of their mean size (0.13 eV without RPBE)", "signs": "agree"}, "clean": {"rev-vdW-DF2": -0.84, "r²SCAN+rVV10": -0.88, "optB88-vdW": -0.83, "RPBE": 0.19}}, "rise_of_the_top_from_the_clean_face_eV": {"rev-vdW-DF2": 2.88, "r²SCAN+rVV10": 2.92, "optB88-vdW": 2.75, "RPBE": 3.88, "range": "1.13 eV, 36% of their mean size (0.17 eV without RPBE)", "signs": "agree"}, "rates": {"about": "By transition-state theory, at kT/h over the highest in free energy of the top and the two sides, with no tunnelling, diffusion or count of equivalent paths. Where two fragments meet, a constant is per site, and is to be multiplied by both coverages. The adsorbate's atoms vibrate harmonically on a rigid slab, with imaginary modes and those under 50 cm⁻¹ raised to that, which understates the entropy of what is loosely bound. They leave out the layer's own vibrations and the entropy of its arrangements. The products apart have no energy here, so no rise to them is counted.", "°C": [200, 300, 400], "forward": {"rev-vdW-DF2_zero_point_change_to_the_top_eV": 0.05, "rev-vdW-DF2_prefactor_over_the_top_at_300_°C_per_s": "2.8e+11", "log10_rate_constant_per_s": {"rev-vdW-DF2": [-19.0, -13.7, -9.9], "r²SCAN+rVV10": [-19.4, -14.0, -10.3], "optB88-vdW": [-19.4, -14.1, -10.3], "RPBE": [-29.5, -22.3, -17.3], "range": [10.5, 8.6, 7.4], "range_without_RPBE": [0.4, 0.4, 0.4]}}, "from_the_gas": {"about": "Of an ideal gas that is trapped at every collision, and then either leaves or takes this step, on 15 sites a nm². It assumes a free way to where the path begins, which may be a ready hole in the layer, so the real chance may be orders of magnitude lower.", "collisions_per_site_and_s_at_10_Pa": [9300.0, 8500.0, 7800.0], "log10_chance_per_collision_if_the_way_in_is_free": {"rev-vdW-DF2": [-29.5, -25.4, -22.5], "r²SCAN+rVV10": [-29.5, -25.4, -22.5], "optB88-vdW": [-28.1, -24.3, -21.6], "RPBE": [-51.1, -43.3, -37.7], "range": [23.0, 19.0, 16.1], "range_without_RPBE": [1.4, 1.1, 0.9]}}}, "in_rev-vdW-DF2": {"apart": {"SiH3N(CH3)2*": "H to 1 Si", "SiH3*": "Si to 1 Si"}, "along_the_path": {"before": {"eV_against_the_top_on_the_structures_mesh": -1.42, "parting_N5–Si10_Å": 1.85, "bonded": "N to 1 Si"}, "top": {"eV_against_the_top_on_the_structures_mesh": 0.0, "parting_N5–Si10_Å": 2.44, "bonded": "N to 1 Si; Si to 1 Si"}, "after": {"eV_against_the_top_on_the_structures_mesh": -0.64, "parting_N5–Si10_Å": 3.43, "bonded": "N to 1 Si; Si to 1 Si"}}, "at_the_top": {"bonds_to_the_slab_Å": {"N5–Si(s)": [1.81], "Si10–Si(s)": [2.64]}, "own_bonds_Å": {"C1–N5": 1.48, "N5–C6": 1.48, "Si10–H11": 1.48, "Si10–H12": 1.49, "Si10–H13": 1.48}, "bader_charge_e": -0.13, "bader_charges_e": {"C1": 0.3, "N5": -1.41, "C6": 0.32, "Si10": 2.24}, "work_function_eV": {"the_layer_alone": 6.87, "with_it": 5.78}, "wavenumbers_cm-1": "243i 115 147 161 171 206 253 282 296 341 379 456 504 567 619 797 909 954 1001 1027 1074 1099 1121 1203 1395 1422 1431 1438 1455 1466 2173 2190 2248 2931 2947 2994 3010 3140 3212", "to_the_nearest_spectators_Å": ["H4–F(l) 2.11", "H8–F(l) 2.13", "H8–F(l) 2.15"], "structure_Å": "C1 0.00 0.00 2.16; H2 0.95 -0.51 2.35; H3 -0.43 0.28 3.13; H4 -0.69 -0.67 1.66; N5 0.23 1.24 1.39; C6 1.07 2.10 2.25; H7 1.91 1.51 2.64; H8 1.47 2.95 1.71; H9 0.47 2.47 3.09; Si10 -2.09 1.96 1.49; H11 -1.50 2.76 2.59; H12 -3.45 2.51 1.24; H13 -2.33 0.52 1.71; Si(s) 0.36 1.35 -0.42; Si(s) -2.02 2.05 -1.15; F(l) 0.08 -2.40 0.73; F(l) 3.34 3.93 1.47; F(l) 0.03 4.33 0.89"}}, "notes": ["In RPBE the reactant lies above the free molecule at this structure, so barriers and rates from that state mean little there."], "doubts": ["Some of these results are doubtful; see the notes after them."], "notes_on_the_results": {"doubts": ["SiH3N(CH3)2*, with the layer, moves an atom of the slab by about 1.48 Å, so it doesn't simply lie on the face as that was cut.", "SiH3*, with the layer, moves an atom of the slab by about 1.49 Å, so it doesn't simply lie on the face as that was cut.", "In rev-vdW-DF2 1 of 4 starts of SiH3* didn't stay as they were. The lowest of those moved an atom of the surface by 2.2 Å, 0.02 eV below the given state, which may be short-lived.", "The top, with the layer, moves an atom of the slab by about 1.48 Å, so it doesn't simply lie on the face as that was cut."]}, "run_times": ["a search for a fragment's layers with the learned potential PET-MAD (113 atoms): 2,383 s on 16 vCPUs (AMD EPYC).", "anneals by molecular dynamics, and relaxations with a learned potential, and not DFT (102 atoms): 85 s on one shared H100.", "relaxations with a learned potential, and not DFT (102 atoms): 3 s on one shared H100.", "rev-vdW-DF2 relaxation of a slab in our DFT code, 5 runs (102 atoms): 80 to 234 s each on 16 vCPUs (AMD EPYC, Intel Xeon).", "rev-vdW-DF2 single point on a slab in our DFT code, with a search for lower electronic states, 3 runs (102 to 115 atoms): 19 to 371 s each on 16 vCPUs (AMD EPYC).", "a search for a fragment's poses with the learned potential PET-MAD (97 atoms): 1,043 s on 16 vCPUs (AMD EPYC).", "a search for a step's saddles with the learned potential PET-MAD, 2 runs (97 to 115 atoms): 2,069 to 2,340 s each on 16 vCPUs (AMD EPYC).", "a search for a fragment's poses among spectators with the learned potential PET-MAD (115 atoms): 1,693 s on 16 vCPUs (Intel Xeon).", "rev-vdW-DF2 search for a saddle and its ends in our DFT code, with the learned potential PET-MAD choosing the steps (115 atoms): 498 s on 16 vCPUs (AMD EPYC).", "r²SCAN+rVV10 single point on a slab in our DFT code, with a search for lower electronic states, 2 runs (102 to 115 atoms): 132 to 278 s each on 16 vCPUs (AMD EPYC, Intel Xeon).", "optB88-vdW single point on a slab in our DFT code, with a search for lower electronic states, 2 runs (102 to 115 atoms): 37 to 43 s each on 16 vCPUs (AMD EPYC).", "RPBE single point on a slab in our DFT code, with a search for lower electronic states, 2 runs (102 to 115 atoms): 23 to 65 s each on 16 vCPUs (AMD EPYC).", "rev-vdW-DF2 force constants of an adsorbate by finite differences in our DFT code, 3 runs (115 atoms): 262 to 524 s each on 16 vCPUs (AMD EPYC)."]}